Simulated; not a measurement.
{"formula": "Ba2ZrTiO6", "space_group": "Fm-3m", "property": "dielectric response", "method": {"name": "r²SCAN perturbation theory, at 0 K", "program": "dft", "known_error": "In our tests against measurements, in r²SCAN, electronic permittivities over 5, in transition metals' compounds, were typically 16% too high (12 crystals), and static ones over 40 were from 6 to 130% too high, the largest worst (8, mostly measured at room temperature)."}, "notes": ["The indices and the reflectance, at normal incidence, hold well below the gap and above the vibrations, and the polarisability is by Clausius and Mossotti's relation.", "Tensors have x along a and y in the plane of a and b, and a Born tensor is that of the atom at its site's listed position, with a row for each direction of the field.", "The listed frequencies are harmonic, at Γ and transverse, with each degenerate set given once. Stability away from Γ wasn't calculated.", "The remaining notes are on the crystal's structure and ground state.", "The gap in r²SCAN is typically 20 to 30% too narrow, by our tests."], "structure": {"cell": {"a": 8.191}, "sites": [["Ba", "8c", 0.25, 0.25, 0.25], ["Zr", "4a", 0, 0, 0], ["Ti", "4b", 0.5, 0.5, 0.5], ["O", "24e", 0.2573, 0, 0]], "relaxed_in": "r²SCAN", "starting_structure": "a calculated one from the Open Quantum Materials Database"}, "values": {"static_permittivity": 130, "electronic_permittivity": 5.13, "ionic_permittivity": 125, "refractive_index": 2.26, "principal_refractive_indices": [2.264, 2.264, 2.264], "birefringence": 0.0, "reflectance_below_the_gap": 0.15, "electronic_polarisability_Å3_per_formula_unit": 19.0, "static_permittivity_tensor": [[130, 0, 0], [0, 130, 0], [0, 0, 130]], "electronic_permittivity_tensor": [[5.13, 0, 0], [0, 5.13, 0], [0, 0, 5.13]], "born_charges_e": [{"site": "Ba", "mean": 2.73}, {"site": "Zr", "mean": 6.61}, {"site": "Ti", "mean": 6.48}, {"site": "O", "mean": -3.09, "tensor": [[-5.17, 0, 0], [0, -2.05, 0], [0, 0, -2.05]]}], "infrared_active_frequencies_cm-1": [121, 152, 348, 478], "permittivity_that_each_adds": [118, 4.84, 0.58, 0.86], "other_optical_frequencies_cm-1": [120, 132, 252, 404, 457, 779], "highest_polar_longitudinal_frequency_cm-1": 681}, "ground_state": {"method": "r²SCAN", "program": "dft", "energy_above_hull_meV_per_atom": 1, "magnetic_order": "none"}, "notes_on_the_results": {"notes": ["Of the 125 that the ions add to the mean permittivity, 118 comes from the vibration at 121 cm⁻¹ (kinetic energy 80% O). The polar vibrations' mean frequency, weighted by what each adds and taken over inverse squares, is 122 cm⁻¹.", "The lowest optical vibration's kinetic energy is 100% Ba, and the highest one's 100% O.", "The structure's symmetry forbids piezoelectricity."]}, "run_times": {"this_property": ["r²SCAN DFPT Γ-point phonons, permittivity and Born charges with their ground state (10 atoms, 5×5×5 k-mesh, 5×5×5 k-mesh for the density and further k-points of its own for the field's response): 14 s on 16 vCPUs (AMD EPYC)."]}}